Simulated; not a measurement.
{"formula": "Ca2Al2Sn2O9", "space_group": "Pbcn", "property": "point defect", "of": {"defect": "Sn on Al's site"}, "method": {"name": "r²SCAN supercell at one k-point, searched from several starting structures in PBEsol, relaxed in VASP, given its energies by single points in our DFT code, corrected for its size, and set against HSE06's band edges", "program": "VASP 6.6.1 for the supercells' structures, with our DFT code for their energies, our DFT code for the band edges and the permittivity, and pydefect 0.10.1 for the correction", "known_error": "This sort of defect wasn't checked systematically, but donors' levels deeper than 0.1 eV were 0.4 eV from measured ones on average, and anion vacancies' 0.6 eV; formation energies were 0.5 eV off for Schottky and Frenkel pairs, nearly all in halides, and a like calculation of neutral oxygen vacancies was 0.8 eV off. All those tests but the oxygen vacancies' had VASP's energies for the supercells, and not our DFT code's. The cells weren't relaxed again in our DFT code, which would usually change the energies only slightly."}, "notes": ["Charges from +1 to −1 were calculated, in a supercell of 120 atoms whose images lie 10.5 Å apart. There, at one mean-value k-point, away from Γ, VASP relaxed twelve defect structures with PBEsol, and then, with r²SCAN, the best at each charge that the defect held. A relaxation stops, often at its first step in the second functional, once it is predicted to gain under 4 meV more in the first or 8 meV in the second, and that gain is counted. One that runs out of steps may have up to 50 meV left. The size correction (after Kumagai and Oba) uses a static permittivity of 9.0 to 9.9 by axis.", "The remaining notes are on the crystal's structure and ground state.", "The gap in r²SCAN is typically 20 to 30% too narrow, by our tests."], "caution": "Some of these results are doubtful; see the notes after them.", "structure": {"cell": {"a": 8.995, "b": 5.5, "c": 14.914}, "sites": [["Ca", "8d", 0.0669, 0.1376, 0.1459], ["Al", "8d", 0.1568, 0.3093, 0.5286], ["Sn", "8d", 0.1554, 0.3661, 0.834], ["O", "4c", 0, 0.4732, 0.25], ["O", "8d", 0.0146, 0.2279, 0.9259], ["O", "8d", 0.1618, 0.3089, 0.4095], ["O", "8d", 0.1674, 0.0353, 0.7723], ["O", "8d", 0.2271, 0.4199, 0.0717]], "relaxed_in": "r²SCAN", "starting_structure": "a measured one from the Crystallography Open Database"}, "values": {"host_band_gap_eV": 4.84, "stable_charges": [1, 0], "further_charges_may_be_stable": true, "transition_levels": [{"charges": "+1/0", "above_valence_band_eV": null, "below_conduction_band_eV": null}], "formation_energy_with_fermi_level_at_valence_band_top_eV": {"+1": -2.11, "0": null, "-1": 6.78}, "formation_energy_with_fermi_level_in_mid_gap_eV": 0.31, "growth_for_these_energies": {"favours_the_defect": "most", "chemical_potentials_from_elements_at_0_K_eV": {"Sn": 0.0, "Al": -4.2}, "in_equilibrium_with": ["elemental Sn", "solid CaSnO₃ from the Materials Project", "solid SnO₂ from the Materials Project"]}, "opposite_growth": {"chemical_potentials_from_elements_at_0_K_eV": {"Sn": -3.69, "Al": -6.62}, "in_equilibrium_with": ["O₂ gas at 1000 K and 1 bar", "solid CaAl₂O₄ from the Materials Project"], "adds_to_formation_energy_eV": 1.27}, "unpaired_electrons": {"+1": 0, "0": 1}}, "ground_state": {"method": "r²SCAN", "program": "our DFT code", "energy_above_hull_meV_per_atom": 0, "magnetic_order": "none"}, "notes_on_the_results": {"notes": ["Aligned by the mean electrostatic potential, HSE06's valence-band top lies 0.83 eV below r²SCAN's, and its conduction-band bottom 0.21 eV above r²SCAN's, whose gap is 3.79 eV with the supercell's settings. These values leave out spin–orbit coupling, which hardly changes the ground state's gap. Unless it is said below, a deep level stays put while those edges move, so its depth changes by that edge's shift.", "The formation energies and levels are from single points in our DFT code with r²SCAN, at the same k-point, on the structures that VASP relaxed: the perfect cell's and the defect's at charges of +1, 0 and −1, and also as the trapped electron distorts it. The elements' energies are our DFT code's too, as the chemical potentials are. The structures, the spins, the orbitals that decide which states count and the relaxation that follows a capture are VASP's. So are r²SCAN's own gap and band edges above.", "It isn't known whether the defect can turn negative.", "At a charge of +1, it has 5 O at 1.94 to 2.33 Å, where Al had 4 O at 1.74 to 1.78 Å, and lies 0.3 Å off the site. At a charge of 0 the defect has the localised electron. 36% of its orbital is on one Sn, with 40% in all on three O nearby. The Sn's 5 bonds to O, of 1.94 to 2.33 Å, lengthen by between 0.01 and 0.68 Å. The Sn moves 0.19 Å relative to those neighbours.", "At a charge of −1 it or the atoms near it can rearrange, but the best such structure that was found misses being stable by 0.20 eV where it comes nearest: it has 4 O at 2.07 to 2.15 Å, where Al had 4 O at 1.74 to 1.78 Å, and lies 0.5 Å off the site, and one O atom has moved 0.7 Å away from the defect's site.", "The following capture's numbers are only for information, and aren't settled, since the energy of one of its two charges isn't. At a charge of 0 the defect can capture a hole from the valence-band top, which frees 3.85 eV. The atoms then move, by 4.1 amu^½ Å in mass-weighted distance, and give 1.30 eV to phonons, so the emission peaks at 2.56 eV. Of that relaxation, 0.29 eV is the correction for the cell's size, mostly for the ions' polarisation beyond it. The motion and its forces are only those within the cell. By the forces that set off that motion, the phonons' mean energy is 63 meV, and so the Huang–Rhys factor is 21. That makes the band 0.67 eV wide at half its height in the cold, and 0.73 eV at 300 K. The two states' parabolas cross 1.3 eV up, which is the classical barrier to capture without light. Any error in HSE06's gap passes into these energies.", "At a charge of 0 the electron is loosely trapped. In our tests such ones came out up to 1.1 eV deeper than in HSE06, so that charge's energy and levels aren't settled.", "These numbers aren't settled, and are only for information. With the Fermi level at the valence-band top, the formation energy came out at 1.75 eV at a charge of 0. A localised carrier's energy is from an orbital of the distorted cell without it, and moves with its band edge from r²SCAN to HSE06. Counted from the valence-band top, the runs put the level (+1/0) at 3.85 eV.", "O₂ is taken as no richer than at 1000 K and 1 bar, and all else is at 0 K. With the Fermi level less than 2.11 eV above the valence-band top its energy is below zero, so it would form until it had pushed the Fermi level back.", "Only the nearest neighbours are listed, so longer bonds may be left out. HSE06 often makes so wide a gap too narrow, by a few tenths of an eV or, in the widest, by over 2 eV, so levels may lie further from one edge or both than is given, and one just inside the true gap may be missed. The edges' error also passes into the formation energies of charged states, and of those with a shallow or localised carrier."]}, "run_times": {"this_property": ["Our DFT code, HSE06 single point with band energies (60 atoms, 8 k-points, bands at 1 k-point): 2.9 min on 32 vCPUs (Intel Xeon).", "Our DFT code, r²SCAN single point with band energies (60 atoms, 30 k-points, bands at 4 k-points): 17 s on 16 vCPUs (Intel Xeon).", "Our DFT code, r²SCAN DFPT Γ-point phonons, permittivity and Born charges with their ground state (60 atoms, 12 k-points, further k-points of its own for the field's response): 10 s on one H100 GPU.", "pydefect, finite-size charge corrections, 21 runs: 2 to 6 s each on 4 vCPUs (AMD EPYC), summing to 68 s.", "Our DFT code, r²SCAN single point, 5 runs (120 atoms, 1 k-point): from 42 s to 1.7 min (spin-polarised) on 4 vCPUs (Intel Xeon), summing to 5.2 min.", "Our DFT code, r²SCAN single point with band energies (60 atoms, 30 k-points, bands at 12 k-points): 85 s on 4 vCPUs (Intel Xeon).", "Its runs, timed or not, include those on the perfect crystal, and any on an element, but not those behind its hull of competing phases."]}}